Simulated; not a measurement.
{"formula": "In2Te5", "space_group": "Cc", "property": "core-level binding energy in X-ray photoemission", "of": {"line": "Te 3d5/2"}, "method": {"name": "HSE06 without the valence electrons' spin–orbit coupling, with a core electron taken out of one atom in a supercell of 42 atoms, and the valence electrons relaxed (ΔSCF)", "program": "dft", "known_error": "In our tests without moments, this calculation in HSE06 put 15 measured lines of elements past Ti too low by 0.4 to 2.8 eV, so only differences between one element's crystals should be set against measurements."}, "notes": ["The hole leaves the supercell charged. The DFT code adds 0.15 eV for its periodic images, with the electrons' permittivity of 9.5 to 15.5 that it gives in r²SCAN.", "Counted from the valence band's top, an energy tells as much of that top as of the atom's charge, and a spectrum that is counted from the Fermi level would lie higher.", "If the valence band's top is mainly of the p states of Te, spin–orbit coupling would raise it, and the energy with it, by tenths of an eV.", "The sites of Te are numbered as the structure lists them, and a value without a site is the mean over its atoms.", "The energies are the calculation's own, with no measured line to set their scale. In the supercell, the DFT code's search for a lower state of the electrons was off. Satellites, vibrations and surfaces are left out.", "The remaining notes are on the crystal's structure and ground state.", "Without spin–orbit coupling, a narrow gap in r²SCAN+rVV10 of a compound of Sb, Te, Hg or Tl can be too wide as well as too narrow."], "structure": {"cell": {"a": 4.333, "b": 16.617, "c": 13.64, "beta": 91.17}, "sites": [["In", "4a", 0, 0.0026, 0], ["In", "4a", 0.0111, 0.3845, 0.1692], ["Te", "4a", 0.0116, 0.0102, 0.7115], ["Te", "4a", 0.024, 0.3065, 0.5897], ["Te", "4a", 0.4674, 0.3408, 0.4366], ["Te", "4a", 0.4879, 0.2701, 0.7404], ["Te", "4a", 0.4957, 0.1026, 0.458]], "relaxed_in": "r²SCAN+rVV10", "starting_structure": "a calculated one from the Materials Project"}, "values": {"binding_energy_from_the_valence_band_top_eV": 569.16, "binding_energy_from_the_valence_band_top_by_site_eV": {"Te1": 569.2, "Te2": 569.54, "Te3": 568.91, "Te4": 568.95, "Te5": 569.2}, "counted_from": "the valence band's top"}, "ground_state": {"method": "r²SCAN+rVV10", "program": "dft", "energy_above_hull_meV_per_atom": 0, "magnetic_order": "none"}, "notes_on_the_results": {"notes": ["The same calculation in plain r²SCAN gives a mean of 572.05 eV. Part of that difference is the core's own, and alike in all of the element's crystals."]}, "run_times": {"this_property": ["HSE06 single point (14 atoms, 20 k-points): 61 s on 16 vCPUs (AMD EPYC).", "r²SCAN DFPT permittivity and Born charges with their ground state (14 atoms, 80 k-points, 675-point k-mesh for the density and further k-points of its own for the field's response): 4.9 min on 32 vCPUs (AMD EPYC).", "pydefect, image-charge correction: 2 s on 4 vCPUs (AMD EPYC).", "HSE06 ΔSCF core-level binding energy from a ground state and a spin-polarised core-hole run, 5 runs (42 atoms, 8 k-points): 44 to 67 min each on 32 vCPUs (Intel Xeon), summing to 4.8 h.", "r²SCAN+rVV10 single point (14 atoms, 24 k-points): 19 s on 4 vCPUs (AMD EPYC).", "r²SCAN single point (14 atoms, 24 k-points): 24 s on 4 vCPUs (AMD EPYC).", "r²SCAN ΔSCF core-level binding energy from a ground state and a spin-polarised core-hole run, 5 runs (42 atoms, 8 k-points): 2.5 to 3.2 min each on 16 vCPUs, summing to 14 min.", "Together these used 160 vCPU-hours."]}}